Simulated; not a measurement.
{"formula": "Y2MgAu4Si3", "space_group": "P-4m2", "property": "Bader charges", "method": {"name": "r²SCAN, with Bader's analysis of the density", "program": "our DFT code", "known_error": "In our tests on over 100 crystals, our DFT code's and VASP's mean charges of an element differed by 0.01 e in the median, and by about 0.3 e at most, in perchlorates, where our DFT code's match a calculation with all the electrons."}, "notes": ["Sites are numbered by element in the order of the structure's list, and are given only where an element's atoms differ by 0.05 e or more.", "A Bader charge is not an oxidation state: in a salt it's usually smaller, and in an alloy it also counts how the atoms share the space.", "Our own script averages the atoms' charges, and gives any maximum of the density on a bond between two like atoms of a non-metal or metalloid to those atoms.", "Electrons between the atoms, as in an electride, count as an atom's unless the density has a maximum there.", "The values leave out spin–orbit coupling."], "structure": {"cell": {"a": 4.167, "c": 10.943}, "sites": [["Y", "2g", 0, 0.5, 0.2691], ["Mg", "1a", 0, 0, 0], ["Au", "1c", 0.5, 0.5, 0.5], ["Au", "1d", 0, 0, 0.5], ["Au", "2g", 0, 0.5, 0.8555], ["Si", "1b", 0.5, 0.5, 0], ["Si", "2g", 0, 0.5, 0.6373]], "relaxed_in": "r²SCAN", "starting_structure": "a calculated one from the Alexandria database"}, "values": {"mean_charges_e": {"Y": 1.79, "Mg": 1.6, "Au": -1.42, "Si": 0.17}, "charges_of_unlike_sites_e": {"Au1": -0.94, "Au2": -0.91, "Au3": -1.91, "Si1": -0.04, "Si2": 0.27}, "mean_basin_volumes_Å3": {"Y": 15.9, "Mg": 5.7, "Au": 25.7, "Si": 16.6}}, "ground_state": {"method": "r²SCAN", "program": "our DFT code", "energy_above_hull_meV_per_atom": 52, "magnetic_order": "none"}, "run_times": {"this_property": ["Our DFT code, r²SCAN single point with Bader charges (10 atoms, 432 k-points): 29 s on 4 vCPUs (AMD EPYC)."]}}